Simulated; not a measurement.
{"formula": "Ca2Ag", "space_group": "Pnma", "property": "optical response and colour of a metal", "method": {"name": "r²SCAN", "program": "dft", "known_error": "In our tests on 21 metals, its reflectance near 633 nm missed the measured one by 4 percentage points in the median, but by 19 to 28 in copper, TiN and AuAl₂, and in an earlier test by 38 in VN."}, "notes": ["The spectrum is that of independent particles, without local fields or spin–orbit coupling. The free electrons' damping isn't calculated, but taken as 0.1 eV. The transitions between bands are smeared by 0.1 eV, and their lifetimes, which would smooth peaks and dips, are left out.", "A reflectance is a flat surface's at normal incidence, and the colour is that of its mirror reflection in daylight. They and ε are means over polarisations. The film is free-standing and has that mean ε, and the sunlight is AM1.5G. The sphere is far smaller than the wavelength, and a value for a range is a mean over photon energy.", "r²SCAN puts the filled d bands of Ag too high, so any transitions from them begin too low, in a true metal by some tenths of an eV.", "The lowest plasmon is taken as the first energy at which ε₁ rises through zero with an ε₂ under 2, or under 5 if that zero is sharp. The strongest peak of energy loss can lie far higher."], "structure": {"cell": {"a": 6.186, "b": 4.434, "c": 14.509}, "sites": [["Ca", "4c", 0.131, 0.25, 0.0956], ["Ca", "4c", 0.3659, 0.25, 0.8335], ["Ag", "4c", 0.1366, 0.25, 0.4813]], "relaxed_in": "r²SCAN", "starting_structure": "a guess, made by putting other elements into another crystal's structure, and relaxing or resizing it with learned potentials"}, "values": {"unscreened_plasma_energy_of_free_electrons_eV": 3.65, "least_unscreened_plasma_energy_over_polarisations_eV": 3.51, "polarisation_of_plasmon_and_onset": "none, as they are those of the mean ε", "lowest_plasmon_eV": 4.05, "interband_onset_eV": null, "width_of_clear_window_above_plasmon_eV": 0.0, "reflectance_percent": {"450 nm": 66, "550 nm": 72, "633 nm": 76, "650 nm": 76}, "permittivity_at_633_nm": {"ε1": -9.5, "ε2": 5.2}, "interband_ε2": {"0.5 eV": 93, "0.75 eV": 39, "1 eV": 23, "1.25 eV": 14, "1.5 eV": 8.8, "2 eV": 4.8, "3 eV": 2.0, "5 eV": 2.7}, "plasmonic_quality_−ε1/ε2_at_633_nm": 1.8, "colour_CIELAB": {"L*": 88, "a*": 0, "b*": 5, "C*": 5}, "sunlight_absorbed_by_an_opaque_piece_percent": 24, "daylight_through_a_10_nm_film_percent": 57, "width_of_hyperbolic_range_eV": 0.0, "absorption_of_a_small_sphere_in_water_um2_per_um3": {"400 to 700 nm": 68, "700 to 1350 nm": 4.7}, "mean_interband_ε2_from_800_to_2500_nm": 29}, "ground_state": {"method": "r²SCAN", "program": "dft", "energy_above_hull_meV_per_atom": 30, "magnetic_order": "none"}, "notes_on_the_results": {"notes": ["The free electrons' plasma energy is 3.65 eV (3.5 along a, 3.8 along b and 3.7 along c). With the transitions between bands, the lowest plasmon lies at 4.05 eV, where the mean ε₁ rises through zero and ε₂, with the free electrons' part, is 1.7. By axis, the lowest plasmons are: 4.17 eV along a, 3.85 eV along b and 4.11 eV along c.", "Up to 8 eV, the mean ε₂ of the transitions between bands has a local peak of 3.4 at 5.4 eV. It is already over 1 at 0.3 eV, the lowest energy that is looked at, so no onset is given. It is over 1 at the plasmon, so no clear window, in which it would stay under 1, opens there.", "At 633 nm, depending on the polarisation, it reflects 77% along a, 75% along b and 75% along c, a contrast of 3 points by the unrounded values.", "Between 0.5 and 5 eV, a small sphere of it in water absorbs with its most prominent peak at 3.05 eV, where its cross-section for each volume is 148 μm² per μm³ and ε is −3.4 + 2.0i for the polarisation that absorbs most. The sphere's plasmon needs ε₁ near −3.5 and a small ε₂.", "From 5.38 eV to 5.81 eV, ε₁ is negative for one polarisation and positive for another, and that is the widest of several such stretches. But to count as hyperbolic it has to be larger in size than ε₂ in both, and no such range is 0.05 eV wide. Within that stretch it comes nearest at 5.57 eV, where ε is 0.48 + 3.5i along a, −0.50 + 3.4i along b and 0.38 + 3.2i along c.", "The remaining notes are on the crystal's structure and ground state.", "Another structure of this formula, one from Alexandria in space group Pnma too but with its atoms arranged differently, lies 19 meV per atom below the crystal."]}, "run_times": {"this_property": ["r²SCAN single point with independent-particle optics (12 atoms, 140 k-points, 70-point k-mesh for the optics, 226 bands, k·p interpolation between the k-points): 5.2 min on 4 vCPUs (Intel Xeon)."]}}